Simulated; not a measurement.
{"formula": "ScTiSn", "space_group": "P4/nmm", "property": "Bader charges", "method": {"name": "r²SCAN, with Bader's analysis of the density", "program": "our DFT code", "known_error": "In our tests on over 100 crystals, our DFT code's and VASP's mean charges of an element differed by 0.01 e in the median, and by about 0.3 e at most, in perchlorates, where our DFT code's match a calculation with all the electrons."}, "notes": ["A Bader charge is not an oxidation state: in a salt it's usually smaller, and in an alloy it also counts how the atoms share the space.", "Our own script averages the atoms' charges, and gives any maximum of the density on a bond between two like atoms of a non-metal or metalloid to those atoms.", "Electrons between the atoms, as in an electride, count as an atom's unless the density has a maximum there.", "The values leave out spin–orbit coupling.", "The remaining notes are on the crystal's structure and ground state.", "r²SCAN can give a metal moments that are too large, or that the real one lacks, and can choose the wrong order."], "structure": {"origin_choice": 2, "cell": {"a": 4.12, "c": 7.644}, "sites": [["Sc", "2c", 0.25, 0.25, 0.3366], ["Ti", "2a", 0.75, 0.25, 0], ["Sn", "2c", 0.25, 0.25, 0.7319]], "relaxed_in": "r²SCAN", "starting_structure": "a calculated one from the Alexandria database"}, "values": {"mean_charges_e": {"Sc": 1.46, "Ti": 0.63, "Sn": -2.09}, "mean_basin_volumes_Å3": {"Sc": 13.0, "Ti": 15.7, "Sn": 36.2}}, "ground_state": {"method": "r²SCAN", "program": "our DFT code", "energy_above_hull_meV_per_atom": 0, "magnetic_order": "antiferromagnetic"}, "run_times": {"this_property": ["Our DFT code, r²SCAN single point with Bader charges (12 atoms, 432 k-points, spin-polarised): 24 s on 16 vCPUs (AMD EPYC)."]}}